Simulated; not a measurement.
{"formula": "Ba3Ti2TaO9", "space_group": "P-3m1", "property": "Bader charges", "method": {"name": "r²SCAN+U (U = 1.4 eV on Ti), with Bader's analysis of the density", "program": "our DFT code", "known_error": "In our tests on over 100 crystals, our DFT code's and VASP's mean charges of an element differed by 0.01 e in the median, and by about 0.3 e at most, in perchlorates, where our DFT code's match a calculation with all the electrons."}, "notes": ["A Bader charge is not an oxidation state: in a salt it's usually smaller, and in an alloy it also counts how the atoms share the space.", "Our own script averages the atoms' charges, and gives any maximum of the density on a bond between two like atoms of a non-metal or metalloid to those atoms.", "Electrons between the atoms, as in an electride, count as an atom's unless the density has a maximum there.", "The values leave out spin–orbit coupling.", "The remaining notes are on the crystal's structure and ground state.", "r²SCAN+U can choose the wrong magnetic order, or give one to a crystal that really has none.", "A U can give moments to a compound with one d electron that really has none, as it does the metal SrVO₃, and VO₂, whose ions really pair."], "caution": "The crystal's structure or ground state is in some doubt; see the notes after the results.", "values": {"mean_charges_e": {"Ba": 1.57, "Ti": 2.24, "Ta": 2.92, "O": -1.35}, "mean_basin_volumes_Å3": {"Ba": 20.7, "Ti": 7.4, "Ta": 9.0, "O": 12.5}}, "structure": {"cell": {"a": 5.721, "c": 6.99}, "sites": [["Ba", "1a", 0, 0, 0], ["Ba", "2d", "1/3", "2/3", 0.3312], ["Ti", "2d", "1/3", "2/3", 0.8432], ["Ta", "1b", 0, 0, 0.5], ["O", "3e", 0.5, 0, 0], ["O", "6i", 0.1653, 0.8347, 0.6656]], "relaxed_in": "r²SCAN+U (U = 1.4 eV on Ti)", "starting_structure": "a guess, made by putting other elements into another crystal's structure, and relaxing or resizing it with learned potentials"}, "ground_state": {"method": "r²SCAN+U", "program": "our DFT code", "energy_above_hull_meV_per_atom": 3, "magnetic_order": "ferromagnetic", "kind_of_order_is_decided_in_this_method": false}, "notes_on_the_results": {"notes": ["The remaining notes are on the crystal's structure and ground state.", "The magnetic order is undecided, since the lowest states are too close to rank with confidence.", "The Ti ions lie on a symmetry axis and, by a rough count from the net moment, may have their d level partly filled, and no run started from a Jahn–Teller distortion that alternates from ion to ion. So r²SCAN+U could have missed a gap that needs such a distortion, or an order of the orbitals or charges.", "The ground state's Fermi level lies about 0.8 eV above a gap of about 2.2 eV, with 1 electron between them for every 15 atoms.", "The crystal comes out as a metal with its U, which suits insulators: a U favours moments, and an order of charges or orbitals that would open a gap can be missed."]}, "run_times": {"this_property": ["Our DFT code, r²SCAN+U single point with Bader charges (15 atoms, 576 k-points, spin-polarised): 30 s on 16 vCPUs (AMD EPYC)."]}}